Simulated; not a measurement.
{"formula": "Rb2Te2Se3", "space_group": "C2/m", "property": "orbital make-up of the electronic states", "method": {"name": "r²SCAN+rVV10, with Löwdin's projections of the states", "program": "our DFT code", "known_error": "In our tests on 61 crystals, our DFT code and VASP agreed within 0.05 eV on a centre and 1 point on a share nine times in ten, but another choice of orbitals often changes a share by 10 to 60% of itself, and typically moves a centre by 0.1 eV, or by 0.3 for an early metal's d and 0.7 for a metal's p."}, "notes": ["Our DFT code projects the states on free atoms' orbitals, made orthogonal by Löwdin's method, and our own script averages over energy, so counts and shares are approximate.", "A shell's centre is the mean energy of the middle 80% of its filled states, over all its element's atoms, and its marks are the means around their 10% and 90% points. Its count includes its share of the bonds, so a formally empty shell has one too.", "Energies are from the Fermi level, and states are counted down to −17 eV. A shell may have gaps between its marks, so its centre is a mean and needn't be a level. Weight in a distant band can pull a mark far out, and the centre too.", "Densities of states are of both spins, and are converged to about 5%, except beside narrow peaks and in dips. Those at the Fermi level are averaged over about 0.1 eV, so beside a steep edge they take in its tail.", "The empty d shell of Rb isn't projected on, though those of Ca, Sr and Ba are. So the other atoms' figures take in part of that weight, and can read up to about a fifth higher than they would beside one of those three.", "The rest of the states lies in shells that aren't named, such as most elements' outer s, or in no orbital, as between the atoms. Most metals' empty p shells aren't projected on, so their neighbours' counts and shares take in part of that weight.", "These states are calculated without spin–orbit coupling, which would split Rb 4p, Se 4p and Te 5p."], "caution": "The crystal's structure or ground state is in some doubt; see the notes after the results.", "values": {"filled_shells": {"Rb 4p": {"electrons_per_atom": 6.0, "centre_eV": -11.34, "lower_mark_eV": -11.5, "upper_mark_eV": -11.2}, "Te 5s": {"electrons_per_atom": 1.9, "centre_eV": -11.8, "lower_mark_eV": -14.2, "upper_mark_eV": -6.6}, "Te 5p": {"electrons_per_atom": 3.8, "centre_eV": -3.67, "lower_mark_eV": null, "upper_mark_eV": -0.9}, "Se 4p": {"electrons_per_atom": 4.7, "centre_eV": -2.48, "lower_mark_eV": -5.7, "upper_mark_eV": -1.2}}, "states_at_the_fermi_level_per_eV_per_atom": 0.29, "mean_states_per_eV_per_atom_in_ranges_from_the_fermi_level": {"−1.5 to 0 eV": 0.37, "−0.3 to 0 eV": 0.19, "0 to 0.3 eV": 0.4, "0 to 1.5 eV": 0.26}, "shares_at_the_fermi_level_percent": {"Te 5p": 66, "Se 4p": 24, "Te 5s": 2, "the rest": 8}, "states_at_the_fermi_level_per_eV_per_atom_of_its_element": {"Te 5s": 0.022, "Te 5p": 0.67, "Se 4p": 0.16}}, "structure": {"cell": {"a": 13.796, "b": 5.204, "c": 7.176, "beta": 103.32}, "sites": [["Rb", "4i", 0.3577, 0, 0.7843], ["Te", "4i", 0.0829, 0, 0.6873], ["Se", "2a", 0, 0, 0], ["Se", "4i", 0.3546, 0, 0.2971]], "relaxed_in": "r²SCAN+rVV10", "starting_structure": "a calculated one from the Alexandria database"}, "ground_state": {"method": "r²SCAN+rVV10", "program": "our DFT code", "energy_above_hull_meV_per_atom": 91, "magnetic_order": "none"}, "notes_on_the_results": {"notes": ["Part of Te 5p lies far down, among the s bands, which pull its lower mark down to −7.8 eV, so that isn't given as a value.", "Within 1.5 eV of the Fermi level the density of states, per eV and atom and averaged over about 0.1 eV, is highest (1.03) at the lower end of that range. Within 1.5 eV of the Fermi level it is lowest (0.16) at +1.05 eV.", "The remaining notes are on the crystal's structure and ground state.", "Started from a learned potential's guess instead, DFT relaxes the crystal into another form, with space group C2/m and 35.08 Å³ per atom, which is 19 meV per atom lower.", "Another structure of this formula, one from Alexandria in space group C2/m too but with its atoms arranged differently, lies 19 meV per atom below the crystal."]}, "run_times": {"this_property": ["Our DFT code, r²SCAN+rVV10 single point with density of states (7 atoms, 320 k-points, 1,960-point k-mesh for the density of states): 35 s on 16 vCPUs (AMD EPYC)."]}}